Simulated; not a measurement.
{"formula": "TlZnAlF6", "space_group": "Imma", "property": "spin–orbit splittings at the band edges", "method": {"name": "r²SCAN with spin–orbit coupling", "program": "dft", "known_error": "In our tests on 11 semiconductors with no atom heavier than tellurium, r²SCAN's split-off energies were typically 5% under the measured ones (in Carrier and Wei, arXiv:cond-mat/0403409), while its gaps are usually too narrow, and its spin splittings have had only one test against measurement (Sakano et al., arXiv:1205.3005)."}, "notes": ["The bands, and so the gap, were made self-consistent with spin–orbit coupling, with no atom moved.", "The crystal has an inversion, which with time reversal keeps every level twofold, so no band's spins are split.", "Coordinates of k are in the reciprocal axes of the conventional cell.", "The remaining notes are on the crystal's structure and ground state.", "Without spin–orbit coupling, the gap in r²SCAN of a halide of Tl or Pb is typically about 10% too narrow.", "With spin–orbit coupling a gap in r²SCAN is usually too narrow, so it needn't be nearer the real one than the gap without."], "caution": "The crystal's structure or ground state is in some doubt; see the notes after the results.", "structure": {"cell": {"a": 7.049, "b": 7.113, "c": 10.027}, "sites": [["Tl", "4e", 0, 0.25, 0.6374], ["Zn", "4a", 0, 0, 0], ["Al", "4c", 0.25, 0.25, 0.25], ["F", "4e", 0, 0.25, 0.2928], ["F", "4e", 0, 0.25, 0.9104], ["F", "16j", 0.2133, 0.0703, 0.1274]], "relaxed_in": "r²SCAN", "starting_structure": "a calculated one from the Alexandria database"}, "values": {"r²SCAN_gap_without_the_coupling_eV": 5.18, "r²SCAN_gap_with_the_coupling_eV": 4.84, "valence_top_at": "Γ", "conduction_bottom_at": "near k = (0.64, 0.01, 0.03)", "valence_spin_splitting_meV": 0, "valence_spin_splitting_coefficient_α_eV_Å": 0, "conduction_spin_splitting_meV": 0, "conduction_spin_splitting_coefficient_α_eV_Å": 0}, "ground_state": {"method": "r²SCAN", "program": "dft", "energy_above_hull_meV_per_atom": 8, "magnetic_order": "none"}, "notes_on_the_results": {"notes": ["Without the coupling, neither edge is a threefold level that lies clear of the other bands, so no split-off energy is given.", "The remaining notes are on the crystal's structure and ground state.", "The crystal lies 8 meV per atom above another structure of this formula, one built by analogy with a form of CsZnAlF₆, in space group Pnma."]}, "run_times": {"this_property": ["r²SCAN+SOC single point with band energies (18 atoms, 48 k-points, with a search for the band edges over many further k-points): 31 s on 16 vCPUs (Intel Xeon)."]}}